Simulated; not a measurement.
{"formula": "Y5RhPd4", "space_group": "P4/mmm", "property": "relaxed structure and formation energy", "method": {"name": "r²SCAN", "program": "dft", "known_error": "On alloys and other crystals with few anions or none in our tests, it missed measured formation enthalpies by 0.05 eV per atom and volumes by 1.5% on average. Its competing phases and elements may have used any of our builds. Put on one zero, their energies agreed within 0.13 meV per atom in nine of ten, but about one magnetic run in fifty ended in another state."}, "notes": ["A learned potential took the relaxation's first steps, and DFT finished it. No distortion of lower symmetry was looked for, except any that an order of spins or orbitals brings, so the crystal may be unstable against one.", "The hull is built from a list of measured and predicted phases of these elements, in the same method. Most of those were relaxed by a learned potential and then loosely by DFT, which in a few left the potential's cell as it was.", "In our tests the cohesive energies of 22 transition metals missed by 0.4 eV per atom on average, and a compound carries its elements' errors in proportion.", "The states at the Fermi level are averaged over about 0.1 eV.", "A label such as Y1 counts that element's sites, in the structure's order.", "The formation energy is relative to hcp Y (ferromagnetic in r²SCAN, unlike the real metal; the moments lower that metal by about 40 meV per Y atom), fcc Rh and fcc Pd (ferromagnetic in r²SCAN, unlike the real metal; the moments lower that metal by about 10 meV per Pd atom).", "Our list of phases has no other structure of this formula, so none was compared."], "structure": {"cell": {"a": 3.48, "c": 17.435}, "sites": [["Y", "1a", 0, 0, 0], ["Y", "2g", 0, 0, 0.2022], ["Y", "2g", 0, 0, 0.4043], ["Rh", "1d", 0.5, 0.5, 0.5], ["Pd", "2h", 0.5, 0.5, 0.1011], ["Pd", "2h", 0.5, 0.5, 0.3022]], "relaxed_in": "r²SCAN", "before_relaxation": {"source": "a calculated one from the Alexandria database", "space_group": "P4/mmm", "cell": {"a": 3.473, "c": 17.815}, "sites": [["Y", "1a", 0, 0, 0], ["Y", "2g", 0, 0, 0.2021], ["Y", "2g", 0, 0, 0.4054], ["Rh", "1d", 0.5, 0.5, 0.5], ["Pd", "2h", 0.5, 0.5, 0.1009], ["Pd", "2h", 0.5, 0.5, 0.3017]]}}, "values": {"formation_energy_eV_per_atom": -0.886, "energy_above_hull_meV_per_atom": 25, "cohesive_energy_eV_per_atom": 5.13, "band_gap_eV": 0.0, "states_at_fermi_level_per_eV_per_atom": 0.57, "unenhanced_sommerfeld_coefficient_mJ_per_K2_per_mol_of_atoms": 1.35, "density_g_per_cm3": 7.65, "volume_Å3_per_atom": 21.12, "magnetic_order": "none", "dimensions_of_bonding": 3, "is_polar": false, "nearest_neighbours_Å": {"Y–Rh": 2.97, "Y–Pd": 3.02}, "neighbours": {"Y1": "8 Pd at 3.03 Å and 6 Y (4 at 3.48 and 2 at 3.53 Å)", "Y2": "8 Pd (4 at 3.02 and 4 at 3.03 Å) and 6 Y (4 at 3.48, 1 at 3.52 and 1 at 3.53 Å)", "Y3": "4 Rh at 2.97 Å, 4 Pd at 3.04 Å and 6 Y (1 at 3.34, 4 at 3.48 and 1 at 3.52 Å)", "Rh": "8 Y at 2.97 Å, 2 Pd at 3.45 Å and 4 Rh at 3.48 Å", "Pd1": "8 Y at 3.03 Å and 6 Pd (4 at 3.48, 1 at 3.51 and 1 at 3.53 Å)", "Pd2": "8 Y (4 at 3.02 and 4 at 3.04 Å), 1 Rh at 3.45 Å and 5 Pd (4 at 3.48 and 1 at 3.51 Å)"}, "lowest_mixture_of_other_formulas": [{"formula": "YPd", "space_group": "Cmcm", "share_of_atoms": 0.8, "formation_energy_eV_per_atom": -0.921, "structure_is_from": "the Materials Project"}, {"formula": "YRh", "space_group": "Pm-3m", "share_of_atoms": 0.2, "formation_energy_eV_per_atom": -0.874, "structure_is_from": "the Materials Project"}], "energy_above_that_mixture_meV_per_atom": 25}, "notes_on_the_results": {"notes": ["No lower state came from starting with parallel or opposed spins. The first, coarse run had moments, which died in the relaxation."]}, "run_times": {"relaxation_and_ground_state": ["The learned potential PET-MAD, first guess at the structure, which DFT may not use (10 atoms): 11 s on 4 vCPUs (Intel Xeon).", "r²SCAN single point, 9 runs: from 13 s (10 atoms, 196 k-points, light settings) to 41 s (20 atoms, 72 k-points, spin-polarised, light settings) on 4 vCPUs (AMD EPYC), summing to 3.0 min.", "r²SCAN single point, 3 runs (20 atoms, spin-polarised, light settings): from 11 s (81 k-points) to 20 s (98 k-points) on 16 vCPUs (AMD EPYC), summing to 50 s.", "r²SCAN relaxation, 2 runs (10 atoms, 256 k-points, spin-polarised): 18 s (4 steps) and 22 s (5 steps) on 16 vCPUs (AMD EPYC).", "r²SCAN single point with band energies (10 atoms, 256 k-points, bands at 130 k-points): 11 s on 16 vCPUs (AMD EPYC).", "Together these used 40 vCPU-minutes."]}}